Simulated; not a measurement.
{"title": "GeF₂ leaving (*Ge)GeF₃, on Ge(111), with one H on each top Ge atom (after 2 HF)", "sort": "elimination of a divalent product", "process": "chemical etching, by neutral molecules or atoms in a vacuum, with no ions, light or solvent", "equation": "(*Ge)GeF₃ → *GeF + GeF₂(g)", "notation": "A star marks an atom that is bound to the rest of the solid, a dot a dangling bond, and (g) one molecule or atom in the gas.", "surface": "Ge(111), with one H on each top Ge atom. On the reacting Ge atom, F took the place of H. The surface had already been through (*Ge)₃GeF + HF(g) → (*Ge)₂GeF₂ + *GeH. Then came (*Ge)₂GeF₂ + HF(g) → (*Ge)GeF₃ + *GeH. Each earlier step gave the lowest such product that a search found, whatever its barrier.", "series": [{"series": "A surface atom hands back one end group and leaves with two (the atom's end groups: F₃; the atom's bonds to the solid: 1; the earlier steps: 2 × HF; the group that moves: F)", "what_changes": "the surface and its site", "here": "Ge(111), with one H on each top Ge atom; site 1; (*Ge)GeF₃"}, {"series": "A surface atom hands back one end group and leaves with two (the surface: Ge(111), with one H on each top Ge atom; the site: 1; the atom's end groups: X₃; the atom's bonds to the solid: 1; the earlier steps: 2 × HX; the group that moves: X)", "what_changes": "the halogen X", "here": "F"}], "method": {"slab": "The slab was cut from the bulk crystal, with 3 bilayers and an H-capped back. The lowest bilayer and its H are held. For this record DFT relaxed all but the 27 held atoms of the slab's 76 (Ge₅₄H₁₉F₃), in a periodic cell of 12.00 by 12.00 Å at 120° (1.25 nm²) that is 25 Å high. The cell's sides and the held atoms' places were set beforehand, with our DFT code, another plane-wave PAW code.", "dft": "Plane-wave PAW DFT in VASP 6.6.1, with a cutoff of 500 eV, a 2×2 mesh of k-points shifted from Γ by 0.5 and 0.5 of a step, Gaussian smearing of 0.01 eV and a dipole correction. Each gas is one molecule in a box, at the same cutoff. The PAW datasets are VASP's F_GW_new, Ge_GW, Ge_d and H_GW, whose projectors are applied in real space on slabs. Of an element's two, the one with the d shell as valence is for its atoms in the bonds that the search named, those that leave, those bound to N, O or F before the step, and a gas's. Structures were converged on r²SCAN+rVV10's own forces, to 0.045 eV/Å unless a doubt says otherwise, by our optimiser, in which a learned potential only chooses the next point. Each energy is then a single point from a fresh start, with its total moment held at a whole number. Where a closed shell on a slab had orbitals that polarise easily, or a narrow gap, a start with opposed moments was tried too, and a triplet if that won, if the gap was narrow or, in r²SCAN+rVV10, if one atom had filled and empty levels close together. A molecule with a small gap was tried at other total moments. Other methods began from r²SCAN+rVV10's moments, and on a slab kept an open shell's total. The lowest state is given, and that search can miss a lower one. The values in HSE06-D3(BJ), rev-vdW-DF2 and RPBE are such single points on r²SCAN+rVV10's structures, and not those methods' own minima or saddles. RPBE has no dispersion term, so can put a state that dispersion binds, as it does a large adsorbed molecule, far too high. Short launches in RPBE start each run, seed its spins, and print the charges of r²SCAN+rVV10's orbitals, which they then hold still. Their energies and forces, of which VASP can warn, aren't used. HSE06's exact exchange is on VASP's coarser grid (PRECFOCK = Fast), which by an estimate puts about 1% of such cases off by 0.02 to 0.05 eV, or over 10% of a small value.", "search": "Paths were searched with the potential PET-MAD (PET-MAD-S 1.6, learned from r²SCAN without spin), with D3(BJ) added. From 3 choices of reacting atoms it relaxed 103 poses with the bonds half made, tried to climb from 12 of them to saddles, and drove the bonds from 10 other starts, and found 12 paths, repeats included. 7 of the lowest paths were then tried in DFT. The record gives the lowest, preferring those without side reactions. Each saddle has a negative curvature in DFT, and was followed down on both sides. A lower path, or another reaction altogether, may exist. Beside those counts, a second search from 26 new starts, with another learned potential, offered DFT two further paths. The lowest product was also sought by a second search, from new starts.", "clusters": "A value “on a cluster” is the slab's in HSE06-D3(BJ), plus the named method's less HSE06-D3(BJ)'s on H9F3Ge5, which is cut from each structure around the reacting atoms, with H on its 7 cut bonds. A gas is its own cluster. Those runs are PySCF's, all-electron and scalar-relativistic (X2C), with density fitting and no counterpoise correction. The functionals are in x2c-TZVPPall with added diffuse functions, and the VV10 and rVV10 terms are evaluated on densities that were converged without them. Whatever the cluster leaves out, such as most of a molecule's binding by dispersion, stays the hybrid's. As a test of the cut, the change from r²SCAN+rVV10 to HSE06-D3(BJ) in the barrier differs by 0.06 eV between cluster and slab, or 5% of that value. In six steps of deposition, ωB97M-V's values on a cluster lay a mean 0.07 eV (6%) from its values on the whole slab in our DFT code, mostly binding more, and 0.19 eV (25%) for one adsorption.", "zero_point_terms": "They are harmonic, from the vibrations of 10 atoms at and around the reacting bonds, with all the others held. DFT's are from central differences of 0.03 Å, which soften the turning of an X–H, so that a free H₂'s or HF's reads up to about 200i cm⁻¹. "}, "known_errors": ["Against seven measured activation energies of eliminations from silanes, halodisilanes and germanes in the gas, r²SCAN+rVV10 with zero-point terms was off by 0.18 eV on average (8%), and missed our mark on the changes between like reactions (0.28 eV off, or about 100% of their mean size). On those molecules ωB97M-V (7%) and CCSD(T) (5%) met our marks. Taking SiF₂, SiCl₂, GeCl₂ or GeBr₂ out of a whole dimer on a perfect (100) terrace needed about twice the energy that their measured desorption temperatures imply (2.1 eV or 93% more, for an assumed prefactor of 10¹⁴ per second), which missed our mark, so a real face probably loses them by another route. These checks, and any counts of repeated searches, are from calculations in our DFT code, another code. The quickest 26 of 28 steps that were searched afresh in both codes had the same sort of outcome, though in one a search found only a part of the path. Their r²SCAN+rVV10 barriers and other energies differed by a mean 0.018 eV (under 2%), and by at most 0.05 eV but for two reaction energies (0.13 and 0.28 eV), whose searches probably found different products. The other 2 weren't compared.", "In a random 44 steps with a whole barrier, a harder search from another seed moved that by a mean 0.04 eV (3%), and lowered no highest saddle by over 0.05 eV, but in two it found only a barrier 0.3 or 0.5 eV (5 or 48%) higher. Of eight with a partial or stray path, it lowered one by 1.05 eV (75% of those barriers' mean). Of 11 with no barrier, it gave a saddle in one. ", "Energies are electronic ones, extrapolated to no smearing, with no zero-point, thermal or entropy terms and no spin–orbit coupling. They hold for this slab and coverage, and the slab's size wasn't varied for this case.", "A surface that earlier steps prepared may not be in its lowest form. ", "The earlier steps leave the group in a pit, where its neighbours' new atoms can press on it, and its leaving relieves that strain. "], "reacting_bonds": {"mechanism_searched": "The reacting Ge atom hands F to the Ge atom below it, and leaves.", "site_and_mechanism": "directly", "bonds_to_form": ["Ge40–F72"], "bonds_to_break": ["Ge46–F72", "Ge46–Ge40"]}, "outcome": "One saddle was found on the path. After that the new bonds are made, but what leaves had to be dragged off, and fell back when it was let go, so the path's end is no minimum.", "values": [{"quantity": "barrier", "definition": "The energy of the saddle less that of the surface before the step.", "eV": {"r²SCAN+rVV10": 1.12, "HSE06-D3(BJ)": 1.2, "rev-vdW-DF2": 0.7, "RPBE": 0.72, "ωB97M-V on a cluster": 1.13}, "agreement": "The slab's 3 methods with dispersion span 0.50 eV, or 45% of r²SCAN+rVV10's value.", "zero_point_term_to_add_eV": {"r²SCAN+rVV10": -0.05}}, {"quantity": "largest rise", "definition": "Each method's own largest rise from one state to a later one, between the reactants and the products, among the states that it calculated. In r²SCAN+rVV10 it's from the surface before the step to the saddle.", "eV": {"r²SCAN+rVV10": 1.12, "HSE06-D3(BJ)": 1.2, "rev-vdW-DF2": 0.73, "RPBE": 0.72, "ωB97M-V on a cluster": 1.13}, "agreement": "The slab's 3 methods with dispersion span 0.47 eV, or 42% of r²SCAN+rVV10's value.", "zero_point_term_to_add_eV": {"r²SCAN+rVV10": -0.05}}, {"quantity": "reaction energy", "definition": "The energy of the products apart less that of the surface before the step. It's negative where the step releases energy. The surface after was relaxed from this path's end, and may not be in its lowest form.", "eV": {"r²SCAN+rVV10": 1.07, "HSE06-D3(BJ)": 1.08, "rev-vdW-DF2": 0.73, "RPBE": 0.13, "ωB97M-V on a cluster": 0.83}, "agreement": "The slab's 3 methods with dispersion agree on the sign, and span 0.35 eV, or 33% of r²SCAN+rVV10's value. RPBE, without dispersion, has the same sign as r²SCAN+rVV10.", "zero_point_term_to_add_eV": {"r²SCAN+rVV10": -0.06}}], "rate_constants": {"about": "log₁₀ of rates in s⁻¹ over one saddle at one site, by harmonic transition-state theory. Each takes its method's energies, and r²SCAN+rVV10's quantum vibrations of the atoms that the zero-point terms cover, with those under 50 cm⁻¹ raised to that. The spread is that of the methods with dispersion. It isn't the whole error, since tunnelling, other paths, anharmonic motion and the other atoms' entropy are left out. None is given where a barrier is too low for the theory, or from a molecule that the method binds by under 3kT. They haven't been checked against measurements, and aren't rates of growth or etching.", "tables": [{"of": "From the surface before the step over the saddle.", "rates": [{"celsius": 25, "log10_per_second": {"r²SCAN+rVV10": -4.7, "HSE06-D3(BJ)": -6.1, "rev-vdW-DF2": 2.4, "RPBE": 2.0, "ωB97M-V on a cluster": -5.0}, "spread_in_decades": 8.5}, {"celsius": 250, "log10_per_second": {"r²SCAN+rVV10": 3.3, "HSE06-D3(BJ)": 2.5, "rev-vdW-DF2": 7.3, "RPBE": 7.1, "ωB97M-V on a cluster": 3.1}, "spread_in_decades": 4.8}, {"celsius": 600, "log10_per_second": {"r²SCAN+rVV10": 7.5, "HSE06-D3(BJ)": 7.1, "rev-vdW-DF2": 9.9, "RPBE": 9.8, "ωB97M-V on a cluster": 7.4}, "spread_in_decades": 2.8}]}]}, "notes": ["Where two minima follow each other on the path, the saddle between them wasn't located. They can differ in conformation or in bonding.", "A separate search over sites and conformers found no product of this equation alone that lies more than 0.05 eV below this path's."], "states": {"about": "All of these are r²SCAN+rVV10's, unless a key names another method. An atom's number is its place in the cell, and a bonded neighbour is any atom within about 1.3 times the sum of the covalent radii, which at a saddle can be a mere contact. Energies count from the surface before the step, with any arriving gas far away. An imaginary wavenumber is from DFT's curvature along a direction that the optimiser's model gave, so its size is roughly a lower limit. Stiff vibrations are the harmonic ones above 1300 cm⁻¹, of the atoms around the reacting bonds alone. A slab's gap and edges are those of the whole thin slab at its k-points, surface states and underside included, so they aren't the material's own. Those points omit Γ, so they can overstate even the slab's gap, and serve only to compare states. Where a molecule has no bound empty level, its LUMO is a state of its box. The dipole is the whole cell's, and is positive where its positive end is on top. Bader's charges are left out where their basins were doubtful, and on a slab with covalent bonds between like atoms, where their signs can mislead. Hirshfeld's are on another scale, and are usually several times smaller. ", "in_order": [{"state": "the surface before the step", "is": "a minimum", "energy_eV": 0.0, "lengths_Å": {"Ge40–F72": 3.89, "Ge46–F72": 1.74, "Ge46–Ge40": 2.48}, "stiff_vibrations_per_cm": [2090, 2114], "bonded_neighbours_Å": {"Ge40": "Ge50 2.43, Ge49 2.45, Ge46 2.48, Ge31 2.52", "Ge46": "F73 1.74, F72 1.74, F75 1.74, Ge40 2.48", "F72": "Ge46 1.74"}, "hirshfeld_charges_e": {"Ge40": 0.04, "Ge46": 0.47, "F72": -0.22}, "gap_eV": {"r²SCAN+rVV10": 1.47, "HSE06-D3(BJ)": 1.85}, "band_edges_from_the_vacuum_eV": {"r²SCAN+rVV10": {"highest_filled": -5.44, "lowest_empty": -3.98}, "HSE06-D3(BJ)": {"highest_filled": -5.63, "lowest_empty": -3.78}}, "dipole_e_Å": -0.51}, {"state": "the path's start", "is": "a minimum", "energy_eV": 0.0, "lengths_Å": {"Ge40–F72": 3.53, "Ge46–F72": 1.75, "Ge46–Ge40": 2.48}}, {"state": "the saddle", "is": "a saddle", "energy_eV": 1.12, "lengths_Å": {"Ge40–F72": 2.92, "Ge46–F72": 1.86, "Ge46–Ge40": 3.54}, "angles_deg": {"Ge46–F72–Ge40": 93, "Ge46–Ge40–F72": 32}, "stiff_vibrations_per_cm": [2105, 2124], "bonded_neighbours_Å": {"Ge40": "Ge49 2.41, Ge50 2.42, Ge31 2.46", "Ge46": "F75 1.76, F73 1.82, F72 1.86", "F72": "Ge46 1.86"}, "hirshfeld_charges_e": {"Ge40": 0.15, "Ge46": 0.32, "F72": -0.25}, "gap_eV": {"r²SCAN+rVV10": 0.49, "HSE06-D3(BJ)": 0.78}, "dipole_e_Å": -0.84}, {"state": "intermediate 1", "is": "a minimum", "energy_eV": 0.23, "lengths_Å": {"Ge40–F72": 1.91, "Ge46–F72": 2.11, "Ge46–Ge40": 3.84}}, {"state": "the path's end", "is": "no minimum, but the point to which the atoms were dragged", "energy_eV": 0.73, "lengths_Å": {"Ge40–F72": 1.82, "Ge46–F72": 3.15, "Ge46–Ge40": 4.81}}, {"state": "the surface after the step", "is": "a minimum", "lengths_Å": {"Ge40–F72": 1.79}, "stiff_vibrations_per_cm": [2078, 2082], "bonded_neighbours_Å": {"Ge40": "F72 1.79, Ge49 2.41, Ge50 2.41, Ge31 2.50", "F72": "Ge40 1.79"}, "hirshfeld_charges_e": {"Ge40": 0.18, "F72": -0.22}, "gap_eV": {"r²SCAN+rVV10": 1.6, "HSE06-D3(BJ)": 1.93}, "band_edges_from_the_vacuum_eV": {"r²SCAN+rVV10": {"highest_filled": -4.88, "lowest_empty": -3.28}, "HSE06-D3(BJ)": {"highest_filled": -5.06, "lowest_empty": -3.13}}, "dipole_e_Å": -0.09}, {"state": "the leaving gas", "is": "a molecule of GeF₂", "bonded_neighbours_Å": {"Ge46": "F73 1.75, F75 1.75"}, "hirshfeld_charges_e": {"Ge46": 0.52}, "homo_lumo_gap_eV": {"r²SCAN+rVV10": 4.81, "HSE06-D3(BJ)": 5.71}}]}, "structures": {"about": "Positions in Å of the reacting groups and the atoms that hold them, with the vacuum along +z. The minima and saddles are r²SCAN+rVV10's. The slab is periodic in its plane, so two bonded atoms may be printed a cell apart.", "the path's start": "Ge31 5.93 8.04 11.72; Ge40 6.19 8.20 14.22; Ge46 4.97 7.32 16.20; Ge49 8.18 6.95 14.89; Ge50 6.11 10.54 14.89; F72 5.63 5.80 16.75; F73 3.29 7.12 16.63; F75 5.47 8.37 17.49", "the saddle": "Ge31 5.96 8.05 11.65; Ge40 6.25 8.22 14.08; Ge46 4.39 7.27 16.94; Ge49 8.11 6.93 14.92; Ge50 6.00 10.49 14.91; F72 5.65 6.19 16.09; F73 3.00 6.16 16.56; F75 4.72 6.62 18.54", "the surface after the step": "Ge31 5.95 8.04 11.69; Ge40 6.25 8.22 14.17; Ge49 8.16 6.93 14.87; Ge50 6.07 10.52 14.88; F72 5.11 7.54 15.37"}, "run_times": ["search for the lowest product with the learned potential PET-MAD and D3(BJ), 3 runs (74 to 76 atoms): 105 to 142 s each on 16 vCPUs (AMD EPYC, Intel Xeon).", "relaxations with the learned potential PET-MAD and D3(BJ) (76 atoms): 127 s on 8 vCPUs (Intel Xeon).", "search for the step's paths with the learned potential PET-MAD and D3(BJ) (76 atoms): 1,609 s on 16 vCPUs (AMD EPYC).", "starts for a second search with the learned potential PET-MAD and D3(BJ) (76 atoms): 315 s on 8 vCPUs (AMD EPYC).", "searches for saddles and their ends with a learned potential, and not DFT (76 atoms): 62 s on one shared H100.", "single points on a second search's paths with the learned potential PET-MAD and D3(BJ) (76 atoms): 52 s on 4 vCPUs (Intel Xeon).", "first guesses at the step's saddles with the learned potential PET-MAD and D3(BJ) (76 atoms): 321 s on 16 vCPUs (AMD EPYC).", "relaxations with a learned potential, and not DFT (73 atoms): 8 s on one shared H100.", "checks of the proposed structures with the learned potential PET-MAD and D3(BJ) (76 atoms): 19 s on 8 vCPUs (Intel Xeon).", "single points of a molecule or a capped cluster in HSE06-D3(BJ), ωB97M-V, r²SCAN+rVV10, in a triple-zeta basis, in PySCF, 2 runs (17 atoms): 159 to 168 s each on 16 vCPUs (Intel Xeon).", "single points of a molecule or a capped cluster in HSE06-D3(BJ), ωB97M-V, r²SCAN+rVV10, in a triple-zeta basis, in PySCF, 2 runs (3 to 14 atoms): 20 to 92 s each on 8 vCPUs (AMD EPYC)."]}